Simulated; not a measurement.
{"reaction": "SiHMe3 + H2O → SiHMe2(OH) + CH4", "what": "Exchange of Me in trimethylsilane with H2O, in the gas", "ligands": {"Me": "methyl", "OH": "hydroxo"}, "about": "Each species is calculated as one uncharged molecule in vacuum, in its lowest form found, whatever its form in a real solid, liquid or vapour. Molecules are chosen to fill series, and some have never been made.", "series": ["Exchange of X in SiHX3 with H2O, in the gas", "Exchange of Me in SiMe3Z with H2O, in the gas", "Exchange of Me in SiHMe3 with a co-reactant, in the gas"], "method": {"program": "The DFT code, in Gaussian basis sets, with all electrons and scalar relativity (X2C).", "structures": "Shapes, conformers and spins were searched with the learned potential OrbMol-v2. The lowest few of each spin were then relaxed in PBE0-D3(BJ), which also gave the harmonic vibrations. That used x2c-TZVPPall on C and H, and the energies' basis on other atoms.", "energies": "Single points on those structures, each with a search for lower electronic states, in x2c-TZVPPall (quadruple zeta from K on) with added diffuse functions, and with no counterpoise correction. Open shells are unrestricted, and so is a singlet where that lowers it. Each species has the spin that is lowest in ωB97M-V, which is the main method. ωB97M(2) is a double hybrid.", "CCSD(T)": "On restricted Hartree–Fock orbitals, in x2c-TZVPPall, plus MP2's change on going to x2c-QZVPPall with added diffuse functions. Hf to Hg instead have cc-pwCVTZ-PP and cc-pwCVQZ-PP, with core potentials. The valence is correlated, with any shells just under it, and the rest is frozen. It isn't extrapolated to a complete basis.", "thermal_terms": "An ideal gas at 1 bar, of rigid rotors with PBE0-D3(BJ)'s unscaled harmonic vibrations. The entropy of modes under about 100 cm⁻¹ is damped by Grimme's formula. Only one conformer counts, so entropies and free energies of floppy molecules are rough. All the methods share these terms, and the spin–orbit shift.", "charges_and_bond_orders": "Intrinsic charges and spin populations come from the DFT code's own form of intrinsic atomic orbitals, and bond orders are Wiberg–Mayer indices in similar orbitals.", "spin_orbit_coupling": "Only degenerate radicals' first-order lowering is counted, from their PBE0 orbitals, or for a free atom from the DFT code's built-in PBE atom."}, "check_against_measurements": "On 30 measured exchange enthalpies (nearly all the mean, per ligand, of replacing all of a centre's halides, methyls or hydrides with HF or water), ωB97M-V is off by a mean of 5 kJ/mol (11%), and passes the marks that were set beforehand. Its changes between like molecules are 19% off, and 58 of the 58 clear ones have the right sign. The other methods' mean errors are PBE0-D3(BJ) 15% on 32, r²SCAN-D4 10% on 32, ωB97M(2) 9.7%, CCSD(T) 7.6%. Cases that the two ωB97M functionals were probably fitted to don't count for those.", "check_of_the_search": "Of 139 random reactions that were searched again, with 2.5 times the effort and other random starts, 0 of 263 species and 2 of 32 saddles came out over 4 kJ/mol lower. The largest fall in a barrier was 41 kJ/mol (13%). The reaction enthalpies moved by a mean of 0.1 kJ/mol (0.04%). That leaves out 1 whose repeat hadn't ended.", "products_less_reactants": {"enthalpy_at_298_K_kJ_per_mol": {"ωB97M-V": -98.9, "PBE0-D3(BJ)": -92.0, "r²SCAN-D4": -102.1, "ωB97M(2)": -99.7, "CCSD(T)": -100.0}, "agreement": "The 5 values agree on its sign. They span 10 kJ/mol, or 10% of ωB97M-V's.", "its_parts_kJ_per_mol": {"ωB97M-V electronic energy": -99.6, "spin–orbit shift": 0.0, "PBE0-D3(BJ) zero-point energy": 1.6, "heating to 298 K": -0.9}, "PBE0-D3(BJ)_entropy_at_298_K_J_per_mol_K": 5, "ωB97M-V_Gibbs_energy_at_1_bar_kJ_per_mol": {"298 K": -101, "500 K": -101, "700 K": -102}, "D3(BJ)_dispersion's_part_of_PBE0's_value_kJ_per_mol": 3.0}, "barrier": {"path": "One step, in the reactant's spin, in which one molecule of the co-reactant binds to the centre, and passes a hydrogen to the leaving ligand's donor atom. No other mechanism was searched, and one may be faster. Any complex of the two reactants isn't calculated here. Where a Lewis acid meets a base such as NH3 or H2O, the barrier from their complex can be higher by 100 kJ/mol or more.", "search": "It's the lowest found in 16 tries with the learned potential OrbMol-v2, refined in PBE0-D3(BJ). Only the potential's own saddle, which lies close by, was followed downhill to both sides.", "check_against_measurements": "This kind of step is unchecked, as the check had no such case. A check on 9 measured activation energies (of β-hydride elimination from alkyls of B, Al and Ga, and of the decay of SiH4, Si2H6 and GeH4) missed its marks, as only 5 gave a saddle in PBE0. With ωB97M-V added for such saddles, 9 of the same cases give one, and ωB97M-V is off by a mean of 10 kJ/mol (6.3%), and most on Si2H6, whose saddle lies under its products. Its changes between like molecules are 83% off, and too few are clear for a verdict.", "from_the_separate_reactants_to_the_saddle_without_tunnelling": {"enthalpy_at_298_K_kJ_per_mol": {"ωB97M-V": 188.7, "PBE0-D3(BJ)": 181.7, "r²SCAN-D4": 175.6, "ωB97M(2)": 196.4, "CCSD(T)": 197.7}, "agreement": "The 5 values agree on its sign. They span 22 kJ/mol, or 12% of ωB97M-V's.", "its_parts_kJ_per_mol": {"ωB97M-V electronic energy": 195.9, "spin–orbit shift": 0.0, "PBE0-D3(BJ) zero-point energy": -1.8, "heating to 298 K": -5.3}, "PBE0-D3(BJ)_entropy_at_298_K_J_per_mol_K": -140, "ωB97M-V_Gibbs_energy_at_1_bar_kJ_per_mol": {"298 K": 231, "500 K": 260, "700 K": 290}, "D3(BJ)_dispersion's_part_of_PBE0's_value_kJ_per_mol": -8.0}, "saddle_in_PBE0-D3(BJ)": {"imaginary_wavenumber_cm⁻¹": 1050, "breaking": [{"bond": "O–H", "length_Å": 1.112, "order": 0.49}, {"bond": "Si–C", "length_Å": 2.249, "order": 0.41}], "forming": [{"bond": "C–H", "length_Å": 1.494, "order": 0.29}, {"bond": "Si–O", "length_Å": 1.912, "order": 0.43}], "moving_hydrogen's_intrinsic_charge_e": 0.35, "centre's_intrinsic_charge_e": 1.13, "atoms_Å": "Si 0.000 0.000 0.000; H -1.187 -0.941 -0.067; C 0.729 -0.670 1.600; H 0.117 -0.366 2.454; H 1.753 -0.345 1.789; H 0.695 -1.762 1.556; C 1.005 1.949 0.500; H 0.979 2.113 1.578; H 0.985 2.934 0.012; H 1.981 1.534 0.246; C 0.977 -0.369 -1.546; H 0.554 0.169 -2.397; H 2.027 -0.089 -1.454; H 0.919 -1.437 -1.769; O -1.256 1.361 -0.475; H -0.398 1.895 -0.011; H -2.078 1.337 0.023"}}, "rates": {"method": "Transition-state theory for this one path, with no tunnelling or recrossing, for a free precursor molecule in 100 Pa of the co-reactant. It's capped where the step or its reverse would outrun the collisions of hard spheres 5 Å across. Where the two bind by over about 90 kJ/mol, most of the precursor can be held as their complex, and reacts more slowly than this. It's the forward rate alone, in the high-pressure limit, so a small molecule at a reactor's pressure can be far slower, and a surface far faster. The rates aren't checked against measurements, and an error of 10 kJ/mol changes one 8-fold at 300 °C. The methods share their entropies, whose error can be tenfold too, and isn't in the spread.", "200 °C": {"log10_of_the_rate_per_s": {"ωB97M-V": -18.3, "PBE0-D3(BJ)": -17.5, "r²SCAN-D4": -16.9, "ωB97M(2)": -19.2, "CCSD(T)": -19.3}, "spread_across_methods_in_powers_of_ten": 2.4, "in_ωB97M-V": {"set_by": "the saddle", "ΔH_kJ_per_mol": 189, "log10_of_the_prefactor_of_exp(−ΔH/RT)_per_s": 2.5}}, "300 °C": {"log10_of_the_rate_per_s": {"ωB97M-V": -14.6, "PBE0-D3(BJ)": -14.0, "r²SCAN-D4": -13.4, "ωB97M(2)": -15.3, "CCSD(T)": -15.4}, "spread_across_methods_in_powers_of_ten": 2.0, "in_ωB97M-V": {"set_by": "the saddle", "ΔH_kJ_per_mol": 189, "log10_of_the_prefactor_of_exp(−ΔH/RT)_per_s": 2.6}}, "400 °C": {"log10_of_the_rate_per_s": {"ωB97M-V": -12.0, "PBE0-D3(BJ)": -11.5, "r²SCAN-D4": -11.0, "ωB97M(2)": -12.6, "CCSD(T)": -12.7}, "spread_across_methods_in_powers_of_ten": 1.7, "in_ωB97M-V": {"set_by": "the saddle", "ΔH_kJ_per_mol": 190, "log10_of_the_prefactor_of_exp(−ΔH/RT)_per_s": 2.7}}}, "species": [{"species": "SiHMe3", "name": "trimethylsilane", "formula": "C3H10Si", "spin": "singlet", "starts_relaxed": {"by the learned potential": 16, "by DFT, until clearly higher": 1}, "in_PBE0-D3(BJ)": {"bonds_to_the_centre": [{"ligand": "H", "count": 1, "distances_Å": {"Si–H": 1.493}, "bond_order": 0.92, "relaxed_force_constant_N_per_m": 271, "ligand's_intrinsic_charge_e": -0.16}, {"ligand": "Me", "count": 3, "distances_Å": {"Si–C": 1.873}, "bond_order": 0.91, "relaxed_force_constant_N_per_m": 285, "ligand's_intrinsic_charge_e": -0.29}], "angles_degrees": {"C–Si–C": [110], "C–Si–H": [109]}, "centre's_charge_e": {"intrinsic": 1.03, "Bader": 2.81}, "dipole_moment_D": 0.59, "highest_filled_level_eV": -8.54, "orbital_gap_eV": 8.36, "zero_point_energy_kJ_per_mol": 311.5, "entropy_at_298_K_J_per_mol_K": 331, "strongest_harmonic_infrared_bands_[cm⁻¹,km/mol]": [[868, 61], [911, 317], [1273, 77], [2176, 158], [3130, 58]], "atoms_Å": "Si 0.000 0.000 0.000; H -1.474 -0.203 0.126; C 0.868 -1.176 1.171; H 0.572 -0.993 2.206; H 1.953 -1.056 1.107; H 0.632 -2.216 0.934; C 0.400 1.775 0.447; H 0.096 2.003 1.471; H -0.112 2.474 -0.218; H 1.474 1.962 0.366; C 0.504 -0.354 -1.769; H -0.006 0.313 -2.466; H 1.581 -0.216 -1.899; H 0.263 -1.381 -2.051"}}, {"species": "H2O", "name": "water", "formula": "H2O", "smiles": "O", "spin": "singlet"}, {"species": "SiHMe2(OH)", "name": "hydroxydimethylsilane", "formula": "C2H8OSi", "spin": "singlet", "starts_relaxed": {"by the learned potential": 24, "by DFT, until clearly higher": 2}, "in_PBE0-D3(BJ)": {"bonds_to_the_centre": [{"ligand": "H", "count": 1, "distances_Å": {"Si–H": 1.494}, "bond_order": 0.88, "relaxed_force_constant_N_per_m": 269, "ligand's_intrinsic_charge_e": -0.19}, {"ligand": "Me", "count": 2, "distances_Å": {"Si–C": 1.857}, "bond_order": 0.9, "relaxed_force_constant_N_per_m": 302, "ligand's_intrinsic_charge_e": -0.29}, {"ligand": "OH", "count": 1, "distances_Å": {"Si–O": 1.657}, "bond_order": 0.79, "relaxed_force_constant_N_per_m": 443, "ligand's_intrinsic_charge_e": -0.46}], "angles_degrees": {"C–Si–C": [112], "C–Si–H": [108, 110], "C–Si–O": [106, 111], "H–Si–O": [109]}, "centre's_charge_e": {"intrinsic": 1.25, "Bader": 2.94}, "dipole_moment_D": 1.06, "highest_filled_level_eV": -8.21, "orbital_gap_eV": 7.96, "zero_point_energy_kJ_per_mol": 252.3, "entropy_at_298_K_J_per_mol_K": 339, "strongest_harmonic_infrared_bands_[cm⁻¹,km/mol]": [[728, 82], [846, 136], [924, 207], [949, 133], [2168, 178]], "atoms_Å": "Si 0.000 0.000 0.000; H 1.080 0.996 0.269; C -0.885 -0.431 1.575; H -1.350 0.455 2.013; H -1.668 -1.169 1.387; H -0.193 -0.849 2.308; C -1.160 0.724 -1.270; H -1.971 0.029 -1.499; H -0.638 0.955 -2.201; H -1.602 1.653 -0.901; O 0.675 -1.415 -0.537; H 1.243 -1.374 -1.304"}}, {"species": "CH4", "name": "methane", "formula": "CH4", "smiles": "C", "spin": "singlet"}], "run_times": ["search over shapes, conformers and spins, with the learned potential OrbMol-v2, 4 runs (3 to 14 atoms): 13 to 21 s each on 4 vCPUs (AMD EPYC).", "PBE0-D3(BJ) relaxations and vibrations, in the DFT code, 4 runs (3 to 14 atoms): 7 to 31 s each on 4 vCPUs (AMD EPYC).", "single points in four functionals, with PBE0's charges and bond orders, in the DFT code, 4 runs (3 to 14 atoms): 13 to 48 s each on 4 vCPUs (AMD EPYC).", "CCSD(T) in a triple-zeta basis, and MP2 in a quadruple-zeta one, in the DFT code, 2 runs (14 to 17 atoms): 14 to 51 s each on 16 vCPUs (AMD EPYC).", "CCSD(T) in a triple-zeta basis, and MP2 in a quadruple-zeta one, in the DFT code, 2 runs (3 to 5 atoms): 3 to 5 s each on 4 vCPUs (AMD EPYC).", "CCSD(T) in a triple-zeta basis, and MP2 in a quadruple-zeta one, in the DFT code (12 atoms): 18 s on 8 vCPUs (AMD EPYC).", "search for the saddle point, with the learned potential OrbMol-v2 (17 atoms): 388 s on 4 vCPUs (AMD EPYC).", "PBE0-D3(BJ) saddle search and vibrations, in the DFT code (17 atoms): 26 s on 8 vCPUs (AMD EPYC).", "single points in four functionals, with PBE0's charges and bond orders, in the DFT code (17 atoms): 32 s on 8 vCPUs (AMD EPYC)."]}